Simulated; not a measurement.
{"formula": "AuGa5Te8", "space_group": "C2", "property": "Seebeck coefficient against doping and temperature", "of": {"carriers": "electrons"}, "method": {"name": "Boltzmann equation at a constant relaxation time, on r²SCAN's bands with spin–orbit coupling and without rVV10", "program": "The DFT code and BoltzTraP2 26.3.1", "known_error": "In our tests on six undoped semimetals at 300 K, it had the wrong sign in four, and missed the measured coefficients by 9 to 177 μV/K. In later tests with the DFT code on ScAs and WSi₂, whose bands overlap by over 1 eV, it had the right signs, and missed their small coefficients by up to 7 μV/K. In our tests on 18 doped crystals with gaps under 1 eV in r²SCAN, it missed 76 measured coefficients by 24 μV/K in the median, and nine in ten by under 100. Our checks add no k-points between the lines that a note describes, so a value can occasionally be off by several times what they show, above all where many bands cross near an edge, as in a supercell."}, "notes": ["The undoped values hang on the gap, and the coefficient above all on the assumption that electrons and holes have the same relaxation time.", "Each mass is that of one parabolic band with as many electrons and the same conductivity or Seebeck coefficient. Those are of the electrons alone, and count the undoped crystal's own among them.", "The values without an axis are for grains of all orientations side by side. In so low a symmetry the axes are the conductivity's principal ones, which are found anew at each doping and temperature.", "While one sign of carrier conducts, the coefficient depends on how the relaxation time changes with energy, and not on its length. The second set of values has scattering in proportion to the density of states, which in doped crystals missed measurements by more, nearly always falling short, and sometimes had the wrong sign.", "Doping only moves the Fermi level in the static crystal's bands, which is crude at 10²¹ per cm³. Phonon drag and polarons are left out, and whether the crystal can be so doped or so heated isn't calculated.", "The remaining notes are on the crystal's structure and ground state.", "The ground state's two gaps alone don't show whether spin–orbit coupling has inverted the bands.", "Without spin–orbit coupling, a narrow gap in r²SCAN+rVV10 of a compound of Sb, Te, Hg or Tl can be too wide as well as too narrow.", "With spin–orbit coupling a gap in r²SCAN+rVV10 is usually too narrow, unless the bands are inverted, so it needn't be nearer the real one than the gap without."], "caution": "Some of these results are doubtful; see the notes after them.", "values": {"net_doping_per_cm3": [1e+18, 1e+19, 1e+20, 1e+21], "seebeck_coefficient_microvolt_per_K": {"300 K": [-241, -143, -56, null], "600 K": [-114, -189, -106, null], "900 K": [-89, -126, -143, null]}, "seebeck_coefficient_with_scattering_by_density_of_states_microvolt_per_K": {"300 K": [-180, -52, -22, null], "600 K": [-137, -115, -44, null], "900 K": [-119, -116, -66, null]}, "seebeck_coefficient_by_axis_microvolt_per_K": {"best conducting": {"300 K": [-248, -138, -55, null], "600 K": [-150, -197, -106, null], "900 K": [-122, -153, -145, null]}, "second": {"300 K": [-219, -141, -54, null], "600 K": [-62, -172, -111, null], "900 K": [-47, -93, -149, null]}, "third": {"300 K": [-255, -152, -58, null], "600 K": [-126, -196, -102, null], "900 K": [-94, -129, -134, null]}}, "conductivity_over_relaxation_time_1e18_per_ohm_m_s": {"300 K": [0.17, 1.3, 9.7, null], "600 K": [0.84, 1.4, 9.3, null], "900 K": [2.5, 2.8, 8.8, null]}, "conductivity_over_relaxation_time_by_axis_1e18_per_ohm_m_s": {"best conducting": {"300 K": [0.22, 1.6, 12, null], "600 K": [0.98, 1.7, 11, null], "900 K": [2.8, 3.2, 11, null]}, "second": {"300 K": [0.16, 1.1, 8.9, null], "600 K": [0.82, 1.3, 8.4, null], "900 K": [2.5, 2.7, 8.2, null]}, "third": {"300 K": [0.14, 1.1, 8.7, null], "600 K": [0.72, 1.2, 8.3, null], "900 K": [2.1, 2.4, 7.7, null]}}, "undoped_seebeck_coefficient_microvolt_per_K": {"300 K": -120, "600 K": -95, "900 K": -84}, "undoped_seebeck_coefficient_with_scattering_by_density_of_states_microvolt_per_K": {"300 K": -196, "600 K": -137, "900 K": -119}, "undoped_seebeck_coefficient_by_axis_microvolt_per_K": {"best conducting": {"300 K": -131, "600 K": -133, "900 K": -117}, "second": {"300 K": -90, "600 K": -41, "900 K": -42}, "third": {"300 K": -141, "600 K": -107, "900 K": -89}}, "undoped_conductivity_over_relaxation_time_1e18_per_ohm_m_s": {"300 K": 0.082, "600 K": 0.8, "900 K": 2.4}, "undoped_conductivity_over_relaxation_time_by_axis_1e18_per_ohm_m_s": {"best conducting": {"300 K": 0.1, "600 K": 0.93, "900 K": 2.7}, "second": {"300 K": 0.082, "600 K": 0.8, "900 K": 2.5}, "third": {"300 K": 0.062, "600 K": 0.69, "900 K": 2.1}}, "undoped_carriers_of_each_sign_per_cm3": {"300 K": 3.9e+17, "600 K": 5e+18, "900 K": 1.8e+19}, "fermi_level_above_the_conduction_band_bottom_eV": {"300 K": [-0.01, 0.07, 0.24, null], "600 K": [-0.01, 0.04, 0.22, null], "900 K": [0.01, 0.03, 0.19, null]}, "conductivity_mass_in_electron_masses": {"300 K": [0.19, 0.22, 0.29, null], "600 K": [0.24, 0.25, 0.3, null], "900 K": [0.29, 0.29, 0.33, null]}, "seebeck_mass_in_electron_masses": {"300 K": [0.2, 0.27, 0.41, null], "600 K": [0.31, 0.33, 0.42, null], "900 K": [0.38, 0.39, 0.44, null]}, "highest_power_factor_over_relaxation_time_1e10_W_per_m_K2_s": {"300 K": 3.3, "600 K": 10, "900 K": 19}, "doping_at_that_power_factor_per_cm3": {"300 K": 4e+19, "600 K": 9e+19, "900 K": 2e+20}, "seebeck_coefficient_at_that_power_factor_microvolt_per_K": {"300 K": -87, "600 K": -110, "900 K": -113}, "with_a_coefficient_of_at_least_100_microvolt_per_K": {"highest_power_factor_over_relaxation_time_1e10_W_per_m_K2_s": {"300 K": 3.3}, "doping_at_that_power_factor_per_cm3": {"300 K": 3e+19}, "seebeck_coefficient_at_that_power_factor_microvolt_per_K": {"300 K": -101}}, "gap_of_these_bands_eV": 0.11}, "structure": {"cell": {"a": 8.474, "b": 11.872, "c": 8.479, "beta": 90.29}, "sites": [["Au", "2a", 0, 0, 0], ["Ga", "2a", 0, 0.4861, 0], ["Ga", "2b", 0, 0.0105, 0.5], ["Ga", "2b", 0, 0.4974, 0.5], ["Ga", "4c", 0.2351, 0.2481, 0.2494], ["Te", "4c", 0.0079, 0.6304, 0.2475], ["Te", "4c", 0.0274, 0.1363, 0.7466], ["Te", "4c", 0.2448, 0.868, 0.4825], ["Te", "4c", 0.2492, 0.3596, 0.9846]], "relaxed_in": "r²SCAN+rVV10", "starting_structure": "a guess, made by putting other elements into another crystal's structure, and relaxing or resizing it with learned potentials"}, "ground_state": {"method": "r²SCAN+rVV10", "program": "dft", "energy_above_hull_meV_per_atom": 4, "magnetic_order": "none"}, "notes_on_the_results": {"notes": ["The undoped crystal's own electrons and holes change the coefficient by 10 μV/K or more up to 10¹⁸ per cm³ at 300 K, up to 10¹⁹ at 600 K and up to 10¹⁹ at 900 K, and the second set's often at heavier doping and lower temperature too. Those values hang on the gap, and on giving electrons and holes the same relaxation time. r²SCAN usually makes a gap too narrow. HSE06 gives these bands a gap of 0.44 eV.", "The bands have a gap of 0.11 eV, against a gap of 0.24 eV without spin–orbit coupling. A narrow gap or an overlap can change much with the method, and these results with it.", "Within 0.3 eV of their bottom, the conduction bands have minima at Γ (one valley) and at the zone-boundary point k = (0, 1, 0) (one valley, 0.09 eV higher). Here k is in the reciprocal axes of the conventional cell. Valleys with a barrier of under 15 meV between them count as one. Where two bands cross, the interpolation can make the crossing look like a valley.", "The sums count the calculated bands' states within 1.2 eV of the band edges, with BoltzTraP2's limit on the Fermi function's argument (fd._FD_XMAX) set to 60. For the second set, our script finds the mean squared velocity at each energy in bins of 0.005 meV, on up to eight randomly shifted k-meshes.", "BoltzTraP2 interpolated the bands from 941 k-points that symmetry leaves distinct, and misses further points near the edges by about 2 meV. The crystal's lattice planes lie up to 8.5 Å apart, so each k-point near a band edge was put on a line of 20 across the zone, at right angles to those planes. As a check, the sums were repeated with lines of half as many, and with a Fourier series that is smoother from one line to the next, and on a coarser mesh of the interpolated bands, each time with other random shifts. That changes the given tables of Seebeck coefficients and conductivities by 1% or less, with a coefficient's size taken as at least 86 μV/K and at most 500.", "A null Seebeck coefficient at one doping is where the Fermi level would lie over 0.5 eV beyond the gap, which wasn't calculated.", "The highest power factor is sought among the dopings of 10¹⁷ to 10²¹ per cm³ that give the coefficient the carriers' own sign, and leave the Fermi level within 0.5 eV of the gap. At 300 K its coefficient is under 100 μV/K in size, so the carriers' own conduction of heat would leave a poor thermoelectric."]}, "run_times": {"this_property": ["r²SCAN single point (14 atoms, 24 k-points): 19 s on 4 vCPUs (AMD EPYC).", "r²SCAN single point (14 atoms, 5×5×5 k-mesh): 19 s on 16 vCPUs (AMD EPYC).", "r²SCAN single point with band energies, 2 runs (14 atoms, 63 k-points): 21 s (bands at 13 k-points) and 44 s (bands at 113 k-points) on 16 vCPUs (AMD EPYC).", "r²SCAN single point with band energies (14 atoms, 63 k-points, bands at 5 k-points): 42 s on 4 vCPUs (AMD EPYC).", "r²SCAN+SOC single point with band energies, 4 runs (14 atoms, 48 k-points): from 34 s (bands at 5 k-points) to 3.0 min (bands at 119 k-points) on 16 vCPUs (Intel Xeon), summing to 7.2 min.", "r²SCAN+SOC single point with band energies, 4 runs (14 atoms, 48 k-points): from 3.5 min to 7.9 min (both of those: bands at 183 k-points) on 16 vCPUs (Intel Xeon), summing to 20 min.", "BoltzTraP2, band interpolation and Boltzmann transport, 4 runs (14 atoms, 16 bands): from 37 s to 85 s (both of those: 941 irreducible k-points) on 4 vCPUs (AMD EPYC), summing to 4.1 min.", "BoltzTraP2, band interpolation and search for valleys (14 atoms, 16 bands, 216 irreducible k-points): 11 s on 4 vCPUs (Intel Xeon).", "Together these used 8.0 vCPU-hours."]}}